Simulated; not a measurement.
{"formula": "Mn5(HPO4)2(PO4)2·4H2O", "space_group": "C2/c", "property": "magnetic ordering temperature, exchange couplings and magnons", "method": {"name": "r²SCAN+U (U = 1.7 eV on Mn) fit to collinear orders' energies, with a classical Monte Carlo", "program": "The DFT code and UppASD 6.0.2", "known_error": "On oxides and fluorides with a U it was mostly too low, and came within a quarter of the measured ordering temperature for 7 of 9 in our first test but only 1 of 11 in a second, where it gave 0.1 to 2 times the measured one, and it was far too high for a ferromagnetic iodide."}, "notes": ["These values belong to the calculated collinear order, which may well not be the real one, and another order would have others.", "The couplings are from the energies of collinear orders, with the relaxed crystal held. 58 runs were made, in cells of up to 156 atoms. The k-meshes have 8 to 18 points.", "The model leaves out anisotropy, which can hold a collinear order against a small gain.", "The Curie–Weiss temperature is much rougher than an ordering temperature, and can have the wrong sign where couplings compete.", "A coupling's neighbours are the number of such pairs that an atom of its first site has, on average.", "With the same couplings, quantum spins S would have mean-field and Curie–Weiss temperatures (S + 1)/S times as large as these classical ones.", "With a U the couplings and magnons may still be too strong. Classical spins order too low, which can hide that in the temperature.", "An element's sites are numbered as they come in the structure.", "The remaining notes are on the crystal's structure and ground state.", "In our tests on oxides of divalent Mn or Ni, the gap in r²SCAN with a U was mostly too narrow, by up to 1.8 eV.", "r²SCAN+U can choose the wrong magnetic order, or give one to a crystal that really has none."], "caution": "Some of these results are doubtful; see the notes after them.", "structure": {"cell": {"a": 17.586, "b": 9.121, "c": 9.518, "beta": 96.47}, "sites": [["Mn", "4e", 0, 0.1033, 0.25], ["Mn", "8f", 0.1744, 0.0285, 0.8648], ["Mn", "8f", 0.1824, 0.4117, 0.8149], ["H", "8f", 0.0224, 0.2806, 1.0121], ["H", "8f", 0.0329, 0.4511, 0.8571], ["H", "8f", 0.0653, 0.4086, 0.2781], ["H", "8f", 0.2029, 0.3681, 0.5206], ["H", "8f", 0.2343, 0.1538, 0.5862], ["P", "8f", 0.0829, 0.1802, 0.5892], ["P", "8f", 0.1602, 0.2615, 0.1275], ["O", "8f", 0.0122, 0.2873, 0.5799], ["O", "8f", 0.0749, 0.2683, 0.1568], ["O", "8f", 0.0767, 0.0687, 0.7066], ["O", "8f", 0.077, 0.4865, 0.3485], ["O", "8f", 0.0837, 0.1079, 0.4441], ["O", "8f", 0.1555, 0.2711, 0.6314], ["O", "8f", 0.1633, 0.2368, 0.9668], ["O", "8f", 0.2007, 0.133, 0.2104], ["O", "8f", 0.2018, 0.4047, 0.1729], ["O", "8f", 0.2416, 0.4192, 0.47]], "relaxed_in": "r²SCAN+U (U = 1.7 eV on Mn)", "starting_structure": "a measured one from the Crystallography Open Database"}, "values": {"curie_temperature_K": null, "mean_field_temperature_K": null, "curie_weiss_temperature_K": -20, "model_keeps_the_order": false, "magnon_bandwidth_meV": null, "mean_spins_with_what_they_induce_μB": {"Mn1": 5.0, "Mn2": 5.0, "Mn3": 5.0}, "chief_couplings": [{"pair": "Mn1–Mn2", "distance_Å": 3.36, "neighbours": 2, "spins": "opposed", "J_meV": -0.27}, {"pair": "Mn1–Mn2", "distance_Å": 5.08, "neighbours": 2, "spins": "opposed", "J_meV": -0.16}, {"pair": "Mn1–Mn2", "distance_Å": 6.33, "neighbours": 2, "spins": "opposed", "J_meV": -0.05}, {"pair": "Mn1–Mn2", "distance_Å": 6.83, "neighbours": 2, "spins": "opposed", "J_meV": -0.25}, {"pair": "Mn2–Mn3", "distance_Å": 3.37, "neighbours": 1, "spins": "opposed", "J_meV": 0.32}, {"pair": "Mn2–Mn3", "distance_Å": 3.53, "neighbours": 1, "spins": "opposed", "J_meV": -3.23}, {"pair": "Mn2–Mn3", "distance_Å": 3.77, "neighbours": 1, "spins": "opposed", "J_meV": -1.12}, {"pair": "Mn2–Mn3", "distance_Å": 5.65, "neighbours": 1, "spins": "opposed", "J_meV": -0.32}, {"pair": "Mn2–Mn3", "distance_Å": 5.86, "neighbours": 1, "spins": "opposed", "J_meV": 0.02}, {"pair": "Mn2–Mn3", "distance_Å": 6.61, "neighbours": 1, "spins": "opposed", "J_meV": -0.26}, {"pair": "Mn2–Mn3", "distance_Å": 6.66, "neighbours": 1, "spins": "opposed", "J_meV": -0.29}, {"pair": "Mn2–Mn2", "distance_Å": 4.79, "neighbours": 2, "spins": "parallel", "J_meV": -0.07}, {"pair": "Mn2–Mn2", "distance_Å": 5.34, "neighbours": 1, "spins": "parallel", "J_meV": -0.06}, {"pair": "Mn2–Mn2", "distance_Å": 5.83, "neighbours": 2, "spins": "parallel", "J_meV": 0.01}, {"pair": "Mn2–Mn2", "distance_Å": 6.16, "neighbours": 1, "spins": "parallel", "J_meV": 0.01}, {"pair": "Mn3–Mn3", "distance_Å": 4.99, "neighbours": 1, "spins": "parallel", "J_meV": -0.15}, {"pair": "Mn3–Mn3", "distance_Å": 5.02, "neighbours": 2, "spins": "parallel", "J_meV": 0.01}, {"pair": "Mn3–Mn3", "distance_Å": 5.35, "neighbours": 2, "spins": "parallel", "J_meV": -0.05}, {"pair": "Mn3–Mn3", "distance_Å": 7.37, "neighbours": 1, "spins": "parallel", "J_meV": -0.02}, {"pair": "Mn1–Mn1", "distance_Å": 5.12, "neighbours": 2, "spins": "parallel", "J_meV": -0.31}, {"pair": "Mn1–Mn3", "distance_Å": 5.46, "neighbours": 2, "spins": "parallel", "J_meV": 0.05}, {"pair": "Mn1–Mn3", "distance_Å": 5.69, "neighbours": 2, "spins": "parallel", "J_meV": 0.04}, {"pair": "Mn1–Mn3", "distance_Å": 6.19, "neighbours": 2, "spins": "parallel", "J_meV": -0.04}, {"pair": "Mn1–Mn3", "distance_Å": 6.58, "neighbours": 2, "spins": "parallel", "J_meV": -0.39}, {"pair": "Mn1–Mn3", "distance_Å": 6.8, "neighbours": 2, "spins": "parallel", "J_meV": -0.01}]}, "ground_state": {"method": "r²SCAN+U", "program": "dft", "energy_above_hull_meV_per_atom": 0, "magnetic_order": "ferrimagnetic", "kind_of_order_is_decided_in_this_method": false}, "notes_on_the_results": {"notes": ["They are fitted to E = −Σ J e·e over pairs of unit vectors, so a positive J favours parallel spins. There are 33 couplings, out to 7.4 Å, which take in those of longer bonds. Of the couplings, 8 are too small to tell from none, and taken as none. The fit misses the energies by 0.00 meV per spin, where those energies span 4.5 meV per spin.", "All of one atom's couplings add up to: Mn1 +0.12, Mn2 +5.45, Mn3 +4.30 meV. In such a sum each counts as positive where it favours this order. In the model, parallel spins lie 4.5 meV per spin above this order, with the structure held.", "Cooled in UppASD, the model ends in a spiral or canted state, 0.20 meV per spin below this order. That gain is 9.0% of the cooled state's energy. In that state the Mn2–Mn3 pairs at 3.37 Å that are opposed in this order have a mean cosine of +0.18, and the Mn1–Mn3 pairs at 6.58 Å that are parallel in this order have a mean cosine of −0.99.", "In a classical Monte Carlo (UppASD) the cooled state orders at 4.9 K, against 19 K in mean field. Since that state isn't the collinear order that was calculated, neither of its temperatures is given as a value. In a ferrimagnet the Curie–Weiss temperature describes only the susceptibility far above the transition, and says little about the transition itself.", "The remaining notes are on the crystal's structure and ground state.", "The magnetic order is undecided, since the lowest states are too close to rank with confidence."]}, "run_times": {"this_property": ["r²SCAN+U single point, 58 runs (spin-polarised): from 20 s (78 atoms, 18 k-points) to 1.8 min (156 atoms, 12 k-points) on 16 vCPUs, summing to 44 min.", "UppASD, classical Heisenberg Monte Carlo temperature scan with the model's ground state (10 spins and 90 couplings per cell, supercells of some thousands of spins): 22 s on 16 vCPUs (Intel Xeon).", "Together these used 12 vCPU-hours."]}}